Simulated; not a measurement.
{"formula": "Ru3Ir", "space_group": "Pmmn", "property": "electric field gradients and quadrupole couplings", "method": {"name": "r²SCAN", "program": "dft", "known_error": "These runs use's own PAW data, which differ from the ground state's."}, "notes": ["The gradients are for atoms at rest. Vzz is the tensor's principal value of largest size. A coupling is the size of eQVzz/h, for the isotope's tabulated quadrupole moment Q (Stone, IAEA, INDC(NDS)-0833, 2021). A site's number counts its element's sites in the structure's order.", "Spin–orbit coupling is left out, which can move the gradients at and beside Ir. In our tests it moved some heavy elements' by next to nothing, and Bi's in Bi₂Se₃ by over half."], "caution": "Some of these results are doubtful; see the notes after them.", "values": {"sites": {"Ru1": {"Vzz_1e21_V_per_m2": -0.65, "asymmetry": 0.19, "isotope": "101Ru", "quadrupole_coupling_size_MHz": 7.18, "highest_NQR_line_MHz": 2.14}, "Ru2": {"Vzz_1e21_V_per_m2": -0.56, "asymmetry": 0.41, "isotope": "101Ru", "quadrupole_coupling_size_MHz": 6.27, "highest_NQR_line_MHz": 1.82}, "Ir": {"Vzz_1e21_V_per_m2": -1.98, "asymmetry": 0.15, "Vzz_axis": "along a", "isotope": "191Ir", "quadrupole_coupling_size_MHz": 39.0, "highest_NQR_line_MHz": 19.6}}}, "structure": {"origin_choice": 2, "cell": {"a": 4.284, "b": 5.425, "c": 4.7}, "sites": [["Ru", "2a", 0.25, 0.25, 0.1683], ["Ru", "4e", 0.25, 0.5007, 0.6658], ["Ir", "2b", 0.25, 0.75, 0.1667]], "relaxed_in": "r²SCAN", "starting_structure": "a calculated one from the Alexandria database"}, "ground_state": {"method": "r²SCAN", "program": "dft", "energy_above_hull_meV_per_atom": 0, "magnetic_order": "none"}, "notes_on_the_results": {"notes": ["By Löwdin's projections in the DFT code, Ir's d orbitals hold 7.78 electrons, and dxy + dx²−y² − (dxz + dyz)/2 − dz² is +0.04, with z along the axis of Vzz. These counts move charge from anions to cations, so they compare only between sites with like neighbours, and to about 0.03 electron. A positive imbalance makes Vzz more positive, but uneven p orbitals, which aren't counted, often outweigh it.", "The gradient at Ir is less sure than the known error says.", "At Ru1 and Ru2, a coarser mesh of k-points may change the gradient by up to a quarter, or by 0.04 × 10²¹ V/m² where it is small."]}, "run_times": {"this_property": ["r²SCAN single point with electric field gradients (8 atoms, 3,640 k-points): 3.2 min on 4 vCPUs (Intel Xeon).", "r²SCAN single point with electric field gradients on a coarser k-mesh as a check (8 atoms, 1,760 k-points): 82 s on 4 vCPUs (Intel Xeon).", "r²SCAN single point (8 atoms, 784 k-points): 30 s on 4 vCPUs (AMD EPYC).", "Together these used 20 vCPU-minutes."]}}